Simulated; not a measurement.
{"formula": "La2Ni4AgGe3", "space_group": "P-4m2", "property": "orbital make-up of the electronic states", "method": {"name": "r²SCAN, with Löwdin's projections of the states", "program": "our DFT code", "known_error": "In our tests on 61 crystals, our DFT code and VASP agreed within 0.05 eV on a centre and 1 point on a share nine times in ten, but another choice of orbitals often changes a share by 10 to 60% of itself, and typically moves a centre by 0.1 eV, or by 0.3 for an early metal's d and 0.7 for a metal's p."}, "notes": ["Our DFT code projects the states on free atoms' orbitals, made orthogonal by Löwdin's method, and our own script averages over energy, so counts and shares are approximate.", "A shell's centre is the mean energy of the middle 80% of its filled states, over all its element's atoms, and its marks are the means around their 10% and 90% points. Its count includes its share of the bonds, so a formally empty shell has one too.", "Energies are from the Fermi level, and states are counted down to −12 eV, or −17 for La 5d, Ge 4s and Ge 4p. A shell may have gaps between its marks, so its centre is a mean and needn't be a level. Weight in a distant band can pull a mark far out, and the centre too.", "Densities of states are of both spins, and are converged to about 5%, except beside narrow peaks and in dips. Those at the Fermi level are averaged over about 0.1 eV, so beside a steep edge they take in its tail.", "The rest of the states lies in shells that aren't named, such as most elements' outer s, or in no orbital, as between the atoms. Most metals' empty p shells aren't projected on, so their neighbours' counts and shares take in part of that weight.", "The d shell of La is wide enough to take in part of the neighbours' states, so its weight in the filled states and at the Fermi level can be too high.", "The f shell of La is empty in the free atom, so its count is mixed in from other states, and its weight in the filled states and at the Fermi level depends much on the projection."], "structure": {"cell": {"a": 4.242, "c": 9.697}, "sites": [["La", "2g", 0, 0.5, 0.2456], ["Ni", "1a", 0, 0, 0], ["Ni", "1b", 0.5, 0.5, 0], ["Ni", "2g", 0, 0.5, 0.6373], ["Ag", "1c", 0.5, 0.5, 0.5], ["Ge", "1d", 0, 0, 0.5], ["Ge", "2g", 0, 0.5, 0.8803]], "relaxed_in": "r²SCAN", "starting_structure": "a calculated one from the Alexandria database"}, "values": {"filled_shells": {"La 5d": {"electrons_per_atom": 2.3, "centre_eV": -2.69, "lower_mark_eV": -7.7, "upper_mark_eV": -0.3}, "La 4f": {"electrons_per_atom": 0.2, "centre_eV": -1.82, "lower_mark_eV": -5.0, "upper_mark_eV": -0.3}, "Ni 3d": {"electrons_per_atom": 8.9, "centre_eV": -1.77, "lower_mark_eV": -3.2, "upper_mark_eV": -0.8}, "Ag 4d": {"electrons_per_atom": 9.7, "centre_eV": -5.32, "lower_mark_eV": -5.7, "upper_mark_eV": -3.5}, "Ge 4s": {"electrons_per_atom": 1.4, "centre_eV": -8.9, "lower_mark_eV": -9.8, "upper_mark_eV": -4.9}, "Ge 4p": {"electrons_per_atom": 3.1, "centre_eV": -3.05, "lower_mark_eV": -5.5, "upper_mark_eV": -0.6}}, "states_at_the_fermi_level_per_eV_per_atom": 0.68, "mean_states_per_eV_per_atom_in_ranges_from_the_fermi_level": {"−1.5 to 0 eV": 1.15, "−0.3 to 0 eV": 0.73, "0 to 0.3 eV": 0.59, "0 to 1.5 eV": 0.47}, "shares_at_the_fermi_level_percent": {"Ni 3d": 42, "Ge 4p": 23, "La 5d": 20, "La 4f": 3, "Ge 4s": 2, "Ag 4d": 1, "the rest": 8}, "states_at_the_fermi_level_per_eV_per_atom_of_its_element": {"La 5d": 0.69, "La 4f": 0.087, "Ni 3d": 0.72, "Ag 4d": 0.097, "Ge 4s": 0.044, "Ge 4p": 0.53}}, "ground_state": {"method": "r²SCAN", "program": "our DFT code", "energy_above_hull_meV_per_atom": 39, "magnetic_order": "none"}, "notes_on_the_results": {"notes": ["Within 1.5 eV of the Fermi level the density of states, per eV and atom and averaged over about 0.1 eV, is highest (3.49) at the lower end of that range. Within 1.5 eV of the Fermi level it is lowest (0.35) at the upper end of that range."]}, "run_times": {"this_property": ["Our DFT code, r²SCAN single point with density of states (10 atoms, 324 k-points, 1,792-point k-mesh for the density of states): 38 s on 16 vCPUs (AMD EPYC)."]}}